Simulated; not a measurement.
{"series": "A free film of rock salt (Fm-3m) GaN with (100) faces, at its crystal's own lattice, bare", "what_changes": "the thickness", "about": "These values are gathered from the members' own records, and the series may have further members that aren't given here. A pair of members is compared in the methods that have both. The methods disagree on it if two put it in opposite orders, each by more than any stated margin, and it's otherwise too close to tell if one is within that margin. Signs are counted likewise. A percentage is null where the mean size is within the margin. Agreement between methods doesn't show that they're right.", "quantities": [{"quantity": "the mean surface energy of its two faces, in J/m²", "methods_and_checks": ["Single points, in VASP unless another code is named, on r²SCAN+rVV10 structures that the learned potential PET-MAD searched, at 0 K with static nuclei. One-shot HSE06 is HSE06's energy and levels on r²SCAN+rVV10's orbitals, without self-consistency. r²SCAN+rVV10's bare surface energies, as means over Wulff shapes, against 17 measured on oxides, nearly all by calorimetry on powders: 28% off on average (our mark is 25%), and 7 are too large in size; the changes between them are 79% off (mark 50%), and 37 of 49 go the right way. This missed our marks. The measurements disagree too: monoclinic ZrO2 has 3.45 J/m² by its heat of solution (Radha et al., 2009), and 1.93 by that of adsorbing water (Drazin and Castro, 2015). r²SCAN+rVV10's shifts of the outer atoms, against 18 from diffraction on TiO2, Al2O3, MgO and ZnO: 64% off on average (our mark is 40%), and 12 are too large in size; 16 of 18 have the right sign. This missed our marks. A search with twice the effort, from another seed, found a lower form, by over 0.02 J/m², in 0 of 40 bare films that keep their phase. The largest gain was 0.00 J/m², or 0% of their mean surface energy. The records give the forms so found, but a film with no such start may have missed as much."], "members": [{"member": "4 layers", "r²SCAN+rVV10": 1.394, "r²SCAN": 1.09, "PBEsol": 1.044, "LDA": 1.254, "one-shot HSE06": 1.024, "HSE06": 1.022}, {"member": "5 layers", "r²SCAN+rVV10": 1.399, "r²SCAN": 1.092, "PBEsol": 1.047, "LDA": 1.254, "one-shot HSE06": 1.025, "HSE06": 1.023}, {"member": "6 layers", "r²SCAN+rVV10": 1.401, "r²SCAN": 1.093, "PBEsol": 1.047, "LDA": 1.252, "one-shot HSE06": 1.025, "HSE06": 1.023}, {"member": "8 layers", "r²SCAN+rVV10": 1.402, "r²SCAN": 1.093, "PBEsol": 1.047, "LDA": 1.251, "one-shot HSE06": 1.024}, {"member": "9 layers", "r²SCAN+rVV10": 1.402, "r²SCAN": 1.092, "PBEsol": 1.046, "LDA": 1.253, "one-shot HSE06": 1.024}, {"member": "12 layers", "r²SCAN+rVV10": 1.402, "r²SCAN": 1.093, "PBEsol": 1.047, "LDA": 1.248, "one-shot HSE06": 1.024}], "agreement": {"margin": 0.02, "all methods": {"on_each_member's_sign": {"agree": 6, "disagree": 0}, "on_each_pair's_order": {"agree": 0, "disagree": 0, "too_close_to_tell": 15}}, "r²SCAN against r²SCAN+rVV10": {"on_each_member's_sign": {"agree": 6, "disagree": 0}, "on_each_pair's_order": {"agree": 0, "disagree": 0, "too_close_to_tell": 15}, "mean_difference": -0.308, "mean_absolute_difference_as_percent_of_the_mean_size": 22.0, "mean_absolute_difference_in_changes_between_members_as_percent_of_their_mean_size": null}, "PBEsol against r²SCAN+rVV10": {"on_each_member's_sign": {"agree": 6, "disagree": 0}, "on_each_pair's_order": {"agree": 0, "disagree": 0, "too_close_to_tell": 15}, "mean_difference": -0.354, "mean_absolute_difference_as_percent_of_the_mean_size": 25.3, "mean_absolute_difference_in_changes_between_members_as_percent_of_their_mean_size": null}, "LDA against r²SCAN+rVV10": {"on_each_member's_sign": {"agree": 6, "disagree": 0}, "on_each_pair's_order": {"agree": 0, "disagree": 0, "too_close_to_tell": 15}, "mean_difference": -0.148, "mean_absolute_difference_as_percent_of_the_mean_size": 10.6, "mean_absolute_difference_in_changes_between_members_as_percent_of_their_mean_size": null}, "one-shot HSE06 against r²SCAN+rVV10": {"on_each_member's_sign": {"agree": 6, "disagree": 0}, "on_each_pair's_order": {"agree": 0, "disagree": 0, "too_close_to_tell": 15}, "mean_difference": -0.376, "mean_absolute_difference_as_percent_of_the_mean_size": 26.8, "mean_absolute_difference_in_changes_between_members_as_percent_of_their_mean_size": null}, "HSE06 against r²SCAN+rVV10": {"on_each_member's_sign": {"agree": 3, "disagree": 0}, "on_each_pair's_order": {"agree": 0, "disagree": 0, "too_close_to_tell": 3}, "mean_difference": -0.375, "mean_absolute_difference_as_percent_of_the_mean_size": 26.8, "mean_absolute_difference_in_changes_between_members_as_percent_of_their_mean_size": null}}}, {"quantity": "the film's energy over the compound's usual crystal, in meV per cation", "methods_and_checks": ["Single points, in VASP unless another code is named, on r²SCAN+rVV10 structures that the learned potential PET-MAD searched, at 0 K with static nuclei. One-shot HSE06 is HSE06's energy and levels on r²SCAN+rVV10's orbitals, without self-consistency. r²SCAN+rVV10's bare surface energies, as means over Wulff shapes, against 17 measured on oxides, nearly all by calorimetry on powders: 28% off on average (our mark is 25%), and 7 are too large in size; the changes between them are 79% off (mark 50%), and 37 of 49 go the right way. This missed our marks. The measurements disagree too: monoclinic ZrO2 has 3.45 J/m² by its heat of solution (Radha et al., 2009), and 1.93 by that of adsorbing water (Drazin and Castro, 2015). r²SCAN+rVV10's shifts of the outer atoms, against 18 from diffraction on TiO2, Al2O3, MgO and ZnO: 64% off on average (our mark is 40%), and 12 are too large in size; 16 of 18 have the right sign. This missed our marks. A search with twice the effort, from another seed, found a lower form, by over 0.02 J/m², in 0 of 40 bare films that keep their phase. The largest gain was 0.00 J/m², or 0% of their mean surface energy. The records give the forms so found, but a film with no such start may have missed as much."], "members": [{"member": "4 layers", "r²SCAN+rVV10": 1254.7, "r²SCAN": 1232.1, "PBEsol": 1163.2, "LDA": 1220.5, "one-shot HSE06": 1255.9, "HSE06": 1251.5}, {"member": "5 layers", "r²SCAN+rVV10": 1178.4, "r²SCAN": 1171.9, "PBEsol": 1105.6, "LDA": 1151.0, "one-shot HSE06": 1199.2, "HSE06": 1194.9}, {"member": "6 layers", "r²SCAN+rVV10": 1127.0, "r²SCAN": 1131.6, "PBEsol": 1066.9, "LDA": 1104.1, "one-shot HSE06": 1161.3, "HSE06": 1157.1}, {"member": "8 layers", "r²SCAN+rVV10": 1062.4, "r²SCAN": 1081.1, "PBEsol": 1018.5, "LDA": 1046.1, "one-shot HSE06": 1113.8}, {"member": "9 layers", "r²SCAN+rVV10": 1040.7, "r²SCAN": 1064.1, "PBEsol": 1002.2, "LDA": 1027.0, "one-shot HSE06": 1098.0}, {"member": "12 layers", "r²SCAN+rVV10": 997.5, "r²SCAN": 1030.6, "PBEsol": 970.1, "LDA": 988.0, "one-shot HSE06": 1066.5}], "agreement": {"margin": 3.0, "all methods": {"on_each_member's_sign": {"agree": 6, "disagree": 0}, "on_each_pair's_order": {"agree": 15, "disagree": 0}}, "r²SCAN against r²SCAN+rVV10": {"on_each_member's_sign": {"agree": 6, "disagree": 0}, "on_each_pair's_order": {"agree": 15, "disagree": 0}, "mean_difference": 8.45, "mean_absolute_difference_as_percent_of_the_mean_size": 1.6, "mean_absolute_difference_in_changes_between_members_as_percent_of_their_mean_size": 21.7}, "PBEsol against r²SCAN+rVV10": {"on_each_member's_sign": {"agree": 6, "disagree": 0}, "on_each_pair's_order": {"agree": 15, "disagree": 0}, "mean_difference": -55.7, "mean_absolute_difference_as_percent_of_the_mean_size": 5.0, "mean_absolute_difference_in_changes_between_members_as_percent_of_their_mean_size": 24.9}, "LDA against r²SCAN+rVV10": {"on_each_member's_sign": {"agree": 6, "disagree": 0}, "on_each_pair's_order": {"agree": 15, "disagree": 0}, "mean_difference": -20.7, "mean_absolute_difference_as_percent_of_the_mean_size": 1.9, "mean_absolute_difference_in_changes_between_members_as_percent_of_their_mean_size": 9.7}, "one-shot HSE06 against r²SCAN+rVV10": {"on_each_member's_sign": {"agree": 6, "disagree": 0}, "on_each_pair's_order": {"agree": 15, "disagree": 0}, "mean_difference": 39.0, "mean_absolute_difference_as_percent_of_the_mean_size": 3.5, "mean_absolute_difference_in_changes_between_members_as_percent_of_their_mean_size": 26.4}, "HSE06 against r²SCAN+rVV10": {"on_each_member's_sign": {"agree": 3, "disagree": 0}, "on_each_pair's_order": {"agree": 3, "disagree": 0}, "mean_difference": 14.5, "mean_absolute_difference_as_percent_of_the_mean_size": 1.4, "mean_absolute_difference_in_changes_between_members_as_percent_of_their_mean_size": 26.1}}}, {"quantity": "the film's gap, in eV", "methods_and_checks": ["Single points, in VASP unless another code is named, on r²SCAN+rVV10 structures that the learned potential PET-MAD searched, at 0 K with static nuclei. One-shot HSE06 is HSE06's energy and levels on r²SCAN+rVV10's orbitals, without self-consistency. The crystals' ionisation energies in HSE06, one-shot or self-consistent, against 9 from photoemission on oxides and GaN: 7% off on average (our mark is 10%), and 3 are too large in size; the changes between them are 71% off (mark 50%), and 24 of 27 go the right way. This missed our marks. A search with twice the effort, from another seed, found a lower form, by over 0.02 J/m², in 0 of 40 bare films that keep their phase. The largest gain was 0.00 J/m², or 0% of their mean surface energy. The records give the forms so found, but a film with no such start may have missed as much. One-shot gaps are wider than self-consistent ones by 10% in TiO2, 32% in CeO2, and within 5% of them in our other compounds that had both."], "members": [{"member": "4 layers", "r²SCAN+rVV10": 0.75, "one-shot HSE06": 1.44, "HSE06": 1.45}, {"member": "5 layers", "r²SCAN+rVV10": 0.35, "one-shot HSE06": 1.05, "HSE06": 1.08}, {"member": "6 layers", "r²SCAN+rVV10": 0.62, "one-shot HSE06": 1.32, "HSE06": 1.34}, {"member": "8 layers", "r²SCAN+rVV10": 0.59, "one-shot HSE06": 1.29}, {"member": "9 layers", "r²SCAN+rVV10": 0.51, "one-shot HSE06": 1.21}, {"member": "12 layers", "r²SCAN+rVV10": 0.58, "one-shot HSE06": 1.27}], "agreement": {"margin": 0.05, "all methods": {"on_each_member's_sign": {"agree": 6, "disagree": 0}, "on_each_pair's_order": {"agree": 12, "disagree": 0, "too_close_to_tell": 3}}, "one-shot HSE06 against r²SCAN+rVV10": {"on_each_member's_sign": {"agree": 6, "disagree": 0}, "on_each_pair's_order": {"agree": 12, "disagree": 0, "too_close_to_tell": 3}, "mean_difference": 0.697, "mean_absolute_difference_as_percent_of_the_mean_size": 122.9, "mean_absolute_difference_in_changes_between_members_as_percent_of_their_mean_size": 3.4}, "HSE06 against r²SCAN+rVV10": {"on_each_member's_sign": {"agree": 3, "disagree": 0}, "on_each_pair's_order": {"agree": 3, "disagree": 0}, "mean_difference": 0.717, "mean_absolute_difference_as_percent_of_the_mean_size": 125.0, "mean_absolute_difference_in_changes_between_members_as_percent_of_their_mean_size": 7.5}}}, {"quantity": "the crystal's ionisation energy through the film's faces, as their mean, in eV", "methods_and_checks": ["Single points, in VASP unless another code is named, on r²SCAN+rVV10 structures that the learned potential PET-MAD searched, at 0 K with static nuclei. One-shot HSE06 is HSE06's energy and levels on r²SCAN+rVV10's orbitals, without self-consistency. The crystals' ionisation energies in HSE06, one-shot or self-consistent, against 9 from photoemission on oxides and GaN: 7% off on average (our mark is 10%), and 3 are too large in size; the changes between them are 71% off (mark 50%), and 24 of 27 go the right way. This missed our marks. A search with twice the effort, from another seed, found a lower form, by over 0.02 J/m², in 0 of 40 bare films that keep their phase. The largest gain was 0.00 J/m², or 0% of their mean surface energy. The records give the forms so found, but a film with no such start may have missed as much. One-shot gaps are wider than self-consistent ones by 10% in TiO2, 32% in CeO2, and within 5% of them in our other compounds that had both."], "members": [{"member": "4 layers", "r²SCAN+rVV10": 4.78, "one-shot HSE06": 5.24, "HSE06": 5.06}, {"member": "5 layers", "r²SCAN+rVV10": 4.88, "one-shot HSE06": 5.35, "HSE06": 5.17}, {"member": "6 layers", "r²SCAN+rVV10": 4.88, "one-shot HSE06": 5.35, "HSE06": 5.17}, {"member": "8 layers", "r²SCAN+rVV10": 4.88, "one-shot HSE06": 5.35}, {"member": "9 layers", "r²SCAN+rVV10": 4.88, "one-shot HSE06": 5.35}, {"member": "12 layers", "r²SCAN+rVV10": 4.88, "one-shot HSE06": 5.35}], "agreement": {"margin": 0.05, "all methods": {"on_each_member's_sign": {"agree": 6, "disagree": 0}, "on_each_pair's_order": {"agree": 5, "disagree": 0, "too_close_to_tell": 10}}, "one-shot HSE06 against r²SCAN+rVV10": {"on_each_member's_sign": {"agree": 6, "disagree": 0}, "on_each_pair's_order": {"agree": 5, "disagree": 0, "too_close_to_tell": 10}, "mean_difference": 0.468, "mean_absolute_difference_as_percent_of_the_mean_size": 9.6, "mean_absolute_difference_in_changes_between_members_as_percent_of_their_mean_size": null}, "HSE06 against r²SCAN+rVV10": {"on_each_member's_sign": {"agree": 3, "disagree": 0}, "on_each_pair's_order": {"agree": 2, "disagree": 0, "too_close_to_tell": 1}, "mean_difference": 0.287, "mean_absolute_difference_as_percent_of_the_mean_size": 5.9, "mean_absolute_difference_in_changes_between_members_as_percent_of_their_mean_size": 10.0}}}, {"quantity": "the mean surface stress, in N/m", "methods_and_checks": ["Single points, in VASP unless another code is named, on r²SCAN+rVV10 structures that the learned potential PET-MAD searched, at 0 K with static nuclei. One-shot HSE06 is HSE06's energy and levels on r²SCAN+rVV10's orbitals, without self-consistency. It hasn't been checked against measurements. A search with twice the effort, from another seed, found a lower form, by over 0.02 J/m², in 0 of 40 bare films that keep their phase. The largest gain was 0.00 J/m², or 0% of their mean surface energy. The records give the forms so found, but a film with no such start may have missed as much."], "members": [{"member": "4 layers", "r²SCAN+rVV10": 4.28}, {"member": "5 layers", "r²SCAN+rVV10": 4.22}, {"member": "6 layers", "r²SCAN+rVV10": 4.15}, {"member": "8 layers", "r²SCAN+rVV10": 4.14}, {"member": "9 layers", "r²SCAN+rVV10": 4.12}, {"member": "12 layers", "r²SCAN+rVV10": 4.06}]}]}